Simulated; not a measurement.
{"formula": "La8As3TeSe4", "space_group": "R-3m", "property": "optical response and colour of a metal", "method": {"name": "r²SCAN+rVV10", "program": "dft", "known_error": "In our tests on 21 metals, its reflectance near 633 nm missed the measured one by 4 percentage points in the median, but by 19 to 28 in copper, TiN and AuAl₂, and in an earlier test by 38 in VN."}, "notes": ["The spectrum is that of independent particles, without local fields or spin–orbit coupling. The free electrons' damping isn't calculated, but taken as 0.1 eV. The transitions between bands are smeared by 0.1 eV, and their lifetimes, which would smooth peaks and dips, are left out.", "A reflectance is a flat surface's at normal incidence, and the colour is that of its mirror reflection in daylight. They and ε are means over polarisations. The film is free-standing and has that mean ε, and the sunlight is AM1.5G. The sphere is far smaller than the wavelength, and a value for a range is a mean over photon energy. The dip is the lowest clear local minimum from 390 to 750 nm, and its place is only rough.", "r²SCAN+rVV10 misplaces the f levels of La, so the transitions from or to them are unreliable.", "The lowest plasmon is taken as the first energy at which ε₁ rises through zero with an ε₂ under 2, or under 5 if that zero is sharp. The strongest peak of energy loss can lie far higher."], "caution": "Some of these results are doubtful; see the notes after them.", "values": {"unscreened_plasma_energy_of_free_electrons_eV": 3.48, "least_unscreened_plasma_energy_over_polarisations_eV": 3.35, "polarisation_of_plasmon_and_onset": "none, as they are those of the mean ε", "lowest_plasmon_eV": 1.58, "interband_onset_eV": null, "width_of_clear_window_above_plasmon_eV": 0.03, "reflectance_percent": {"450 nm": 25, "550 nm": 22, "633 nm": 13, "650 nm": 11}, "permittivity_at_633_nm": {"ε1": 4.0, "ε2": 1.5}, "dip_in_reflectance": {"wavelength_nm": 730, "reflectance_percent": 7}, "interband_ε2": {"0.5 eV": 24, "0.75 eV": 5.6, "1 eV": 2.1, "1.25 eV": 1.2, "1.5 eV": 0.91, "2 eV": 1.4, "3 eV": 4.5, "5 eV": 8.1}, "colour_CIELAB": {"L*": 53, "a*": -11, "b*": -8, "C*": 13}, "sunlight_absorbed_by_an_opaque_piece_percent": 56, "daylight_through_a_10_nm_film_percent": 70, "width_of_hyperbolic_range_eV": 0.0, "absorption_of_a_small_sphere_in_water_um2_per_um3": {"400 to 700 nm": 10, "700 to 1350 nm": 25}, "mean_interband_ε2_from_800_to_2500_nm": 4.5}, "structure": {"cell": {"a": 8.749, "c": 21.243}, "sites": [["La", "6c", 0, 0, 0.247], ["La", "18h", 0.1594, 0.8406, 0.0833], ["As", "9d", 0.5, 0, 0.5], ["Te", "3b", 0, 0, 0.5], ["Se", "3a", 0, 0, 0], ["Se", "9e", 0.5, 0, 0]], "relaxed_in": "r²SCAN+rVV10", "starting_structure": "a calculated one from the Alexandria database"}, "ground_state": {"method": "r²SCAN+rVV10", "program": "dft", "energy_above_hull_meV_per_atom": 16, "magnetic_order": "none"}, "notes_on_the_results": {"notes": ["The free electrons' plasma energy is 3.48 eV (3.4 across c and 3.7 along c). With the transitions between bands, the lowest plasmon lies at 1.58 eV, where the mean ε₁ rises through zero and ε₂, with the free electrons' part, is 1.3. By axis, the lowest plasmons are: 1.58 eV across c and 1.59 eV along c.", "Up to 8 eV, the mean ε₂ of the transitions between bands has local peaks of 5.2 at 2.7 eV and 8.8 at 5.2 eV. It is already over 1 at 0.3 eV, the lowest energy that is looked at, so no onset is given. But it falls under 1 higher up. Counting only energies below 5 eV, it stays there longest from 1.35 eV, and that stretch ends at 1.61 eV. It stays under 1 from the plasmon up to 1.61 eV, which is a clear window of 0.03 eV, less than the transitions are smeared by.", "Between 0.5 and 5 eV, a small sphere of it in water absorbs with its most prominent peak at 1.37 eV, where its cross-section for each volume is 103 μm² per μm³ and ε is −3.5 + 1.3i. The sphere's plasmon needs ε₁ near −3.5 and a small ε₂.", "From 6.55 eV to 6.77 eV, ε₁ is negative for one polarisation and positive for another. But to count as hyperbolic it has to be larger in size than ε₂ in both, and no such range is 0.05 eV wide. Within that stretch it comes nearest at 6.66 eV, where ε is −0.85 + 8.5i across c and 0.82 + 8.1i along c."]}, "run_times": {"this_property": ["r²SCAN+rVV10 single point with independent-particle optics (16 atoms, 5×5×5 k-mesh, 330 bands, k·p interpolation between the k-points): 83 s on 16 vCPUs (AMD EPYC)."]}}